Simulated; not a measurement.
{"formula": "Cu(IO3)2", "space_group": "P2_1", "property": "altermagnetism and spin splitting", "method": {"name": "r²SCAN", "program": "dft", "known_error": "Its classing of a given order agreed with a second analysis for all 137 antiferromagnets in our tests, so it is as sure as the calculated order and structure."}, "notes": ["The values leave out spin–orbit coupling.", "The remaining notes are on the crystal's structure and ground state.", "r²SCAN can choose the wrong magnetic order, or give one to a crystal that really has none."], "caution": "The crystal's structure or ground state is in some doubt; see the notes after the results.", "structure": {"cell": {"a": 5.598, "b": 5.124, "c": 9.278, "beta": 96.77}, "sites": [["Cu", "2a", 0.2193, 0, 0.2457], ["I", "2a", 0.2573, 0.0842, 0.9018], ["I", "2a", 0.2663, 0.5948, 0.5676], ["O", "2a", 0.0212, 0.7888, 0.6203], ["O", "2a", 0.0893, 0.3176, 0.7761], ["O", "2a", 0.1407, 0.1984, 0.067], ["O", "2a", 0.3477, 0.8019, 0.4189], ["O", "2a", 0.4574, 0.7519, 0.0869], ["O", "2a", 0.4991, 0.725, 0.7052]], "relaxed_in": "r²SCAN", "starting_structure": "a calculated one from the Materials Project"}, "values": {"is_altermagnet": false, "largest_spin_moment_within_a_sphere_μB": 0.69, "best_other_order_less_best_altermagnet_meV_per_magnetic_atom": -1.7}, "ground_state": {"method": "r²SCAN", "program": "dft", "energy_above_hull_meV_per_atom": 0, "magnetic_order": "antiferromagnetic"}, "notes_on_the_results": {"notes": ["In the calculated order, spins are parallel out to 5.60 Å, and opposed in all of the Cu–Cu pairs at 5.93 Å and in all at 6.13 Å. The real crystal's pattern can be another.", "It isn't an altermagnet, since a translation takes one spin's atoms to the other's, which makes the two spins' bands the same at every k-point. Of the orders that were searched, the best altermagnet lies 1.7 meV per Cu higher. That compares the best order of each sort on the structure and k-points of the search's rougher runs, and so leaves out what each gains by relaxing.", "The remaining notes are on the crystal's structure and ground state.", "Without a U, the gap in r²SCAN of a compound with moments on an open d shell can be several times too narrow."]}}